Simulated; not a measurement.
{"formula": "Bi2TeO6", "space_group": "Cmce", "property": "core-level binding energy in X-ray photoemission", "of": {"line": "Te 3d5/2"}, "method": {"name": "HSE06 without the valence electrons' spin–orbit coupling, with a core electron taken out of one atom in a supercell of 72 atoms, and the valence electrons relaxed (ΔSCF)", "program": "dft", "known_error": "In our tests without moments, this calculation in HSE06 put 15 measured lines of elements past Ti too low by 0.4 to 2.8 eV, so only differences between one element's crystals should be set against measurements."}, "notes": ["The hole leaves the supercell charged. The DFT code adds 0.39 eV for its periodic images, with the electrons' permittivity of 5.2 to 5.7 that it gives in r²SCAN.", "Counted from the valence band's top, an energy tells as much of that top as of the atom's charge, and a spectrum that is counted from the Fermi level would lie higher.", "The energies are the calculation's own, with no measured line to set their scale. In the supercell, the DFT code's search for a lower state of the electrons was off. Satellites, vibrations and surfaces are left out.", "The remaining notes are on the crystal's structure and ground state.", "A real form can lie above another if it is made at high pressure or temperature. DFT can also misrank two forms, as r²SCAN puts rutile above anatase, and hcp Co above bcc."], "values": {"binding_energy_from_the_valence_band_top_eV": 571.34, "counted_from": "the valence band's top"}, "structure": {"cell": {"a": 5.387, "b": 16.665, "c": 5.386}, "sites": [["Bi", "8f", 0, 0.1729, 0.4869], ["Te", "4a", 0, 0, 0], ["O", "8e", 0.25, 0.2483, 0.25], ["O", "8e", 0.25, 0.4721, 0.25], ["O", "8f", 0, 0.1094, 0.0778]], "relaxed_in": "r²SCAN", "starting_structure": "a calculated one from the Materials Project"}, "ground_state": {"method": "r²SCAN", "program": "dft", "energy_above_hull_meV_per_atom": 8, "magnetic_order": "none"}, "notes_on_the_results": {"notes": ["The same calculation in plain r²SCAN gives 574.49 eV. Part of that difference is the core's own, and alike in all of the element's crystals.", "The remaining notes are on the crystal's structure and ground state.", "The crystal lies 8 meV per atom above another structure of this formula, one from our own calculations in space group P2_1/c.", "Without spin–orbit coupling, a wide gap in r²SCAN of an oxide of Bi is typically within about 10% of the measured edge of absorption."]}, "run_times": {"this_property": ["HSE06 single point (18 atoms, 24 k-points): 36 s on 16 vCPUs (AMD EPYC).", "r²SCAN DFPT permittivity and Born charges with their ground state (18 atoms, 72 k-points, 144-point k-mesh for the field's response in a reduced basis): 94 s on 16 vCPUs (AMD EPYC).", "pydefect, image-charge correction: 2 s on 4 vCPUs (AMD EPYC).", "HSE06 ΔSCF core-level binding energy from a ground state and a spin-polarised core-hole run (72 atoms, 6 k-points): 8.6 min on 32 vCPUs (AMD EPYC).", "r²SCAN single point (18 atoms, 24 k-points): 11 s on 4 vCPUs (AMD EPYC).", "r²SCAN ΔSCF core-level binding energy from a ground state and a spin-polarised core-hole run (72 atoms, 6 k-points): 40 s on 16 vCPUs (AMD EPYC).", "Together these used 5.4 vCPU-hours."]}}